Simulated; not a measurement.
{"formula": "TaNb2W", "space_group": "P4/mmm", "property": "plasma frequency and Fermi velocity", "method": {"name": "r²SCAN", "program": "The DFT code and BoltzTraP2 26.3.1", "known_error": "In our tests on 28 metals, its plasma frequencies missed the measured ones by 13% in the median and were mostly too high, most of all in the magnets Fe and FeSn, at 1.7 and 2.6 times the measured."}, "notes": ["BoltzTraP2 interpolated the bands from 272 irreducible k-points. The sums over the Fermi surface are at 300 K, without spin–orbit coupling. The plasma frequency is Drude's, unscreened. All electrons are taken to have one mean free path λ, which isn't calculated. Correlations that make electrons heavier are left out."], "caution": "The crystal's structure or ground state is in some doubt; see the notes after the results.", "structure": {"cell": {"a": 4.616, "c": 3.263}, "sites": [["Ta", "1a", 0, 0, 0], ["Nb", "2e", 0, 0.5, 0.5], ["W", "1c", 0.5, 0.5, 0]], "relaxed_in": "r²SCAN", "starting_structure": "a calculated one from the Alexandria database"}, "values": {"plasma_frequency_eV": 8.25, "rms_fermi_velocity_1e5_m_per_s": 6.49, "resistivity_times_mean_free_path_1e-16_ohm_m2": 5.03, "lowest_plasma_frequency_eV": 8.14, "highest_plasma_frequency_eV": 8.48, "resistivity_times_mean_free_path_along_best_axis_1e-16_ohm_m2": 4.83, "resistivity_times_mean_free_path_along_worst_axis_1e-16_ohm_m2": 5.14}, "ground_state": {"method": "r²SCAN", "program": "dft", "energy_above_hull_meV_per_atom": 51, "magnetic_order": "none"}, "notes_on_the_results": {"notes": ["The plasma frequency is 8.14 eV in the ab plane and 8.48 along c, with a root mean square of 8.25. On their own k-mesh, these sums have 1.07 states per eV and atom at the Fermi level.", "The resistivity times λ is 5.14 × 10⁻¹⁶ Ω m² in the ab plane and 4.83 along c, with a harmonic mean of 5.03.", "The remaining notes are on the crystal's structure and ground state.", "Another structure of this formula, one from OQMD in space group F-43m, lies 32 meV per atom below the crystal."]}, "run_times": {"this_property": ["r²SCAN single point with band energies, 3 runs (4 atoms, 576 k-points): from 13 s (bands at 110 k-points) to 18 s (bands at 320 k-points) on 4 vCPUs (Intel Xeon), summing to 46 s.", "BoltzTraP2, band interpolation and Boltzmann transport, 2 runs (4 atoms, 5 bands): 12 s (272 irreducible k-points) and 14 s (110 irreducible k-points) on 4 vCPUs (Intel Xeon).", "Together these used 4.8 vCPU-minutes."]}}